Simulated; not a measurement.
{"formula": "ThMg2", "space_group": "Fd-3m", "property": "surface energy and work function", "of": {"face": "(1 0 0)", "terminations": ["Th, with 2 Mg at 1.07 Å beneath it as cut", "2 Mg, with Th at 1.07 Å beneath it as cut"]}, "method": {"name": "r²SCAN on a slab", "program": "dft", "known_error": "In our r²SCAN tests, work functions were 0.2 eV too low on average and up to 0.7 (37 faces of 16 crystals), and five elements' mean surface energies within 21% of measurement; compounds' are untested."}, "notes": ["The surface stress is rough: in our test on one face of a metal, it went from 0.8 to 1.9 N/m with the mesh and the thickness.", "The cut breaks 27.3 Th–Mg (3.55 Å), 10.9 Mg–Mg (3.03 Å) and 5.5 Th–Th (3.71 Å) bonds per nm², for the two new faces together.", "The slab's two sides differ, so its energy and stress are their means, and any pair of numbers is in the order of the terminations.", "The slab is bare and stoichiometric. A learned potential (PET-OMat) chose its cut and starting positions, from which r²SCAN relaxed it, with its middle held. A reconstruction may have been missed, and no other thickness was tried.", "The values leave out spin–orbit coupling."], "values": {"mean_surface_energy_J_per_m2": 1.14, "work_function_eV": [3.27, 3.54], "mean_tensile_surface_stress_averaged_over_directions_N_per_m": 0.5, "outer_atoms_move_out_from_slab_middle_A": [{"Th": -0.36}, {"Mg": -0.01}]}, "structure": {"origin_choice": 2, "cell": {"a": 8.556}, "sites": [["Th", "8a", 0.125, 0.125, 0.125], ["Mg", "16d", 0.5, 0.5, 0.5]], "relaxed_in": "r²SCAN", "starting_structure": "a measured one from the Crystallography Open Database", "slab": {"atoms": 24, "thickness_A": 17.1, "surface_cell": {"a": 6.05, "b": 6.05, "gamma": 90.0}}}, "ground_state": {"method": "r²SCAN", "program": "dft", "energy_above_hull_meV_per_atom": 4, "magnetic_order": "none"}, "notes_on_the_results": {"notes": ["Another cut of this face gives 1.11 J/m²."]}, "run_times": {"this_property": ["The learned potential PET-OMat, first guess at the structure, which DFT may not use (6 atoms): 6 s on 4 vCPUs (Intel Xeon).", "The learned potential PET-OMat, screening and relaxations of candidate slabs, 4 runs (at most 112 atoms): from 32 s (1 face) to 2.4 min (7 faces) on 16 vCPUs (AMD EPYC), summing to 4.1 min.", "r²SCAN relaxation in a fixed cell (18 atoms, 36 k-points, cell with vacuum, 5 steps): 68 s on 4 vCPUs (AMD EPYC).", "r²SCAN relaxation in a fixed cell (48 atoms, 18 k-points, cell with vacuum, 4 steps): 4 s on one H100 GPU.", "r²SCAN relaxation in a fixed cell (60 atoms, 15 k-points, cell with vacuum, 5 steps): 2.0 min on 16 vCPUs (AMD EPYC).", "r²SCAN single point, 5 runs: from 20 s (6 atoms, 1,134 k-points) to 2.6 min (48 atoms, 45 k-points, cell with vacuum) on 4 vCPUs, summing to 6.5 min.", "r²SCAN single point (60 atoms, 35 k-points, cell with vacuum): 2.6 min on 16 vCPUs (AMD EPYC).", "r²SCAN relaxation in a fixed cell, 2 runs (cell with vacuum, 4 steps): 50 s (24 atoms, 36 k-points) and 56 s (30 atoms, 30 k-points) on 16 vCPUs (Intel Xeon).", "r²SCAN single point, 2 runs (cell with vacuum): 44 s (24 atoms, 81 k-points) and 55 s (30 atoms, 63 k-points) on 16 vCPUs (Intel Xeon).", "r²SCAN single point, 2 runs (6 atoms): 77 s (1,296 k-points) and 2.4 min (1,386 k-points) on 4 vCPUs (Intel Xeon).", "Together these used 4.0 vCPU-hours and 4 s of an H100.", "These runs were for 5 cuts of its faces together."]}}